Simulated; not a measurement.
{"formula": "NaAgAl2S4", "space_group": "I-42m", "property": "spin–orbit splittings at the band edges", "method": {"name": "r²SCAN with spin–orbit coupling", "program": "dft", "known_error": "In our tests on 11 semiconductors with no atom heavier than tellurium, r²SCAN's split-off energies were typically 5% under the measured ones (in Carrier and Wei, arXiv:cond-mat/0403409), while its gaps are usually too narrow, and its spin splittings have had only one test against measurement (Sakano et al., arXiv:1205.3005)."}, "notes": ["The bands, and so the gap, were made self-consistent with spin–orbit coupling, with no atom moved.", "Coordinates of k are in the reciprocal axes of the conventional cell.", "The remaining notes are on the crystal's structure and ground state.", "r²SCAN puts Cu's and Ag's filled d levels too high, so such a compound's gap is typically 0.6 to 1.1 eV too narrow, and can close."], "values": {"r²SCAN_gap_without_the_coupling_eV": 2.63, "r²SCAN_gap_with_the_coupling_eV": 2.62, "valence_top_at": "zone-boundary point k = (0.5, 0.5, 0)", "conduction_bottom_at": "Γ", "valence_spin_splitting_meV": 0, "valence_spin_splitting_coefficient_α_eV_Å": "under 0.05", "conduction_spin_splitting_meV": 0, "conduction_spin_splitting_coefficient_α_eV_Å": "under 0.05"}, "structure": {"cell": {"a": 5.258, "c": 12.646}, "sites": [["Na", "2a", 0, 0, 0], ["Ag", "2b", 0, 0, 0.5], ["Al", "4d", 0, 0.5, 0.25], ["S", "8i", 0.2436, 0.2436, 0.3536]], "relaxed_in": "r²SCAN", "starting_structure": "a calculated one from the Alexandria database"}, "ground_state": {"method": "r²SCAN", "program": "dft", "energy_above_hull_meV_per_atom": 53, "magnetic_order": "none"}, "notes_on_the_results": {"notes": ["Without the coupling, neither edge is a threefold level that lies clear of the other bands, so no split-off energy is given.", "Spins at the valence edge: the band's two branches lie within 1 meV of each other. Near the zone-boundary point k = (0.5, 0.5, 0) they have no splitting that is linear in k, or one with a coefficient under 0.05 eV Å. The fit gives about 0.043, which is too small to be resolved here.", "Spins at the conduction edge: the band's two branches lie within 1 meV of each other. Near Γ they have no splitting that is linear in k, or one with a coefficient under 0.05 eV Å. The fit gives about 0.015, which is too small to be resolved here."]}, "run_times": {"this_property": ["r²SCAN+SOC single point with band energies (8 atoms, 75 k-points, with a search for the band edges over many further k-points): 28 s on 16 vCPUs (Intel Xeon)."]}}